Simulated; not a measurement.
{"material": "amorphous SiO₂/largely crystalline HfO₂ with an oxide layer of 75% Ta and 25% Gd", "family": "dipole layers between amorphous silica and largely crystalline hafnia", "design": {"dopant": "Gd", "codopant": "Ta", "share": 75}, "added_cations_1e14_per_cm2": {"Gd": 1.81, "Ta": 5.44}, "method": "Learned potentials made this structure. NEP89 quenched the two films, and PET-MAD relaxed them, and then, with every mass set to 25 u, melted the middle of the stack at 5000 K, held it at 3200 K for 4.5 ps, cooled it to 1400 K in 9 ps and then to 100 K, and relaxed it. r²SCAN in VASP at 420 eV (PAW, Γ point, dipole correction) then relaxed it for up to 12 steps, towards 0.12 eV/Å. Atoms tagged 0 stayed where the potentials put them, and those tagged 2 moved as one body. A threshold shift is the vacuum step of a blank, which is the same stack with a layer of HfO₂, less this stack's. The learned potential is poor for open 4f shells, so it melted Y in place of Gd, and only the DFT relaxation tells the two apart. There Gd is trivalent, with its 4f electrons held in the core, so their levels are left out of the gap. Our DFT code has no PAW file of Eu, Gd or Yb with 4f in the core, so VASP calculated these cells. The undoped ones are our DFT code's.", "check_against_measurements": "This method missed its check: for six elements, differences between mean shifts were 0.32 V off, where 0.25 was allowed and predicting no change gives 0.44. That supports a large change's direction, and not its size. The other quantities are unchecked. Measured with Gd alone, in other stacks: about −0.35 V from a cap of unknown dose, though +0.11 V without the gate's silicon overlayer (Caraveo-Frescas et al., Applied Physics Letters, 2012).", "limits": "There is no silicon channel, gate metal or fixed charge, and the layer was put at the interface by hand. The potentials have no explicit long-range electrostatics. PET-MAD's energies favour large dipoles more than r²SCAN's do, so it probably exaggerates differences between layers. The slab's free faces can set its gap. The melt's height is fixed by an assumed volume for each oxide, which the added thickness mostly repeats.", "note": "This is one small glass. Its step scatters from glass to glass by 0.6 to 1.2 V, depending on the layer, so only the mean of many is a prediction. A state's shares are of its weight inside VASP's PAW spheres, and another division would give other shares.", "zero_of_the_shifts": "The blank only adds HfO₂ to HfO₂, which should shift nothing, yet its vacuum step lies 0.26 ± 0.05 V from that of the stack with no layer, for an unknown cause. So the zero of these shifts is unsure by about that much, and those from the blank were mostly more negative than the measured ones. This layer's mean shift is negative from the blank and positive from the stack with no layer, so the calculation doesn't show which way it moves a threshold.", "threshold_shift_of_all_cells_V": {"mean": -0.2, "standard_error": 0.069, "cells": 125, "mean_from_the_stack_with_no_layer": 0.067}, "r2SCAN": {"vacuum_step_hafnia_less_silica_eV": -1.039, "slab_gap_eV": 3.825, "highest_filled_state_shares": {"O": 0.95, "Si": 0.0, "Hf": 0.05, "Ta": 0.0, "Gd": 0.0}, "lowest_empty_state_shares": {"O": 0.16, "Si": 0.0, "Hf": 0.11, "Ta": 0.73, "Gd": 0.0}, "threshold_shift_V": -0.656, "largest_force_left_eV_per_angstrom": 0.213, "dopants": {"Gd": {"effective_coordination_number": 4.93, "oxygen_bond_angstrom": 2.243, "share_of_its_oxygens_on_Si": 0.1, "share_of_its_oxygens_on_Hf": 0.6}, "Ta": {"effective_coordination_number": 5.07, "oxygen_bond_angstrom": 1.95, "share_of_its_oxygens_on_Si": 0.04, "share_of_its_oxygens_on_Hf": 0.78}}, "Si_O_Si_bridges": 46, "oxygens_on_one_Si": 4, "O_O_bonds": 0}, "structure_from_the_learned_potentials": {"cell_angstrom": [10.5, 10.5, 30.0], "elements": "O O O O O Si Si O O O O O O O Si O O Si O O O Si Si Si Si O O Si O O O Si O Si O O O O O O O Si O O O Si O Si O O Si Si O O Si O Si O O Si Si O O O Si O Si O O Si O Si O O O O Hf Hf O Hf Hf O O O O O O O O Hf O O Hf Hf O Hf O Hf Hf O O O Hf O Hf Hf O Hf O Hf O O O O Hf O Hf Hf O Hf O Hf O Hf O O O O O O O O O O O O O O O Hf Hf Hf O O Ta Ta O O Ta O O Ta O Ta O O O O O Ta O O Gd O O O O Gd O O", "tags": "00010000110000011110000101110100111110010010011010111110110100111001111021121221221111122221212221111121122211212212122211121112221211222121211211111111111111111111111111", "positions_angstrom": [[8.595, 2.858, 5.408], [7.49, 2.323, 7.718], [4.572, 2.184, 8.003], [4.196, 6.516, 12.874], [8.938, 7.068, 8.66], [7.246, 3.088, 6.309], [4.482, 1.883, 6.414], [7.182, 4.684, 6.592], [8.068, 3.314, 12.297], [5.628, 2.462, 10.16], [0.291, 10.341, 8.073], [3.583, 8.041, 5.956], [9.866, 8.601, 6.366], [5.073, 6.066, 6.52], [10.054, 2.414, 6.01], [10.086, 4.796, 11.82], [2.55, 4.324, 18.553], [4.253, 3.0, 9.399], [3.837, 4.582, 9.474], [5.875, 2.416, 5.729], [7.478, 7.368, 6.558], [3.532, 6.531, 6.56], [8.811, 2.454, 8.64], [4.139, 8.122, 12.277], [6.568, 6.095, 7.095], [8.823, 3.667, 9.704], [3.122, 9.167, 13.017], [3.299, 2.266, 11.976], [2.935, 6.519, 8.081], [1.72, 5.728, 12.904], [10.207, 0.818, 5.672], [3.209, 9.513, 6.544], [3.072, 2.367, 10.363], [0.528, 9.006, 11.317], [0.62, 9.742, 12.74], [1.798, 9.476, 10.399], [9.012, 1.148, 9.541], [2.65, 5.409, 5.747], [6.499, 6.269, 8.716], [4.36, 0.014, 10.098], [4.184, 0.282, 6.168], [2.167, 3.931, 6.288], [1.375, 5.61, 10.181], [8.343, 9.506, 8.185], [10.048, 2.59, 7.62], [7.665, 6.802, 9.718], [4.699, 1.471, 12.283], [9.527, 10.202, 9.082], [7.881, 5.705, 10.888], [0.786, 3.398, 5.584], [3.179, 5.202, 13.307], [1.998, 10.37, 13.309], [9.756, 9.401, 10.433], [3.836, 8.045, 10.666], [0.73, 5.898, 11.648], [2.064, 4.099, 7.922], [3.289, 9.342, 9.771], [1.909, 0.341, 14.824], [1.741, 9.798, 5.948], [8.68, 4.325, 11.166], [8.673, 8.107, 7.39], [3.147, 9.31, 8.146], [0.316, 7.431, 11.59], [5.636, 8.681, 12.534], [7.024, 9.164, 11.722], [3.262, 2.797, 5.883], [2.335, 5.307, 8.993], [7.203, 8.141, 10.476], [6.746, 0.159, 11.11], [5.411, 1.002, 10.884], [8.076, 9.237, 12.886], [0.245, 10.005, 6.482], [3.947, 2.769, 24.525], [5.482, 1.048, 19.021], [4.919, 6.276, 20.986], [1.505, 2.768, 24.586], [8.983, 0.946, 20.424], [2.655, 4.517, 24.16], [9.155, 8.017, 22.571], [3.843, 8.001, 20.427], [0.066, 6.267, 23.061], [9.196, 9.772, 24.522], [5.144, 8.055, 18.884], [3.083, 6.476, 17.195], [8.179, 0.373, 18.508], [8.9, 9.411, 15.894], [7.801, 2.553, 20.528], [9.195, 2.772, 24.524], [6.754, 2.77, 24.578], [2.654, 1.017, 24.159], [6.434, 1.02, 22.76], [7.853, 7.951, 19.052], [7.901, 4.519, 24.153], [3.696, 4.693, 20.441], [1.505, 9.766, 24.584], [0.068, 2.769, 23.055], [9.157, 1.026, 22.568], [2.324, 1.094, 16.588], [3.982, 1.04, 20.387], [10.45, 9.762, 20.848], [5.128, 9.744, 20.859], [3.808, 10.292, 16.69], [2.654, 8.016, 24.161], [6.817, 1.611, 14.789], [1.454, 6.29, 18.407], [5.316, 6.27, 23.051], [6.43, 4.52, 22.762], [7.901, 8.018, 24.153], [6.181, 9.502, 17.025], [3.891, 4.552, 16.968], [3.907, 1.02, 22.574], [7.268, 6.77, 14.523], [6.754, 6.27, 24.577], [3.947, 9.772, 24.531], [9.184, 8.101, 20.415], [3.906, 8.023, 22.574], [6.631, 9.509, 19.158], [7.904, 1.02, 24.151], [1.183, 1.018, 22.77], [0.07, 9.767, 23.055], [9.804, 6.275, 20.968], [9.158, 4.422, 20.433], [2.597, 9.852, 20.694], [5.317, 2.769, 23.052], [0.317, 5.316, 16.932], [5.999, 4.311, 13.934], [5.096, 2.871, 20.867], [1.181, 4.52, 22.774], [1.507, 6.267, 24.592], [3.95, 6.27, 24.528], [0.499, 4.667, 19.525], [6.755, 9.77, 24.579], [2.576, 1.087, 18.808], [0.293, 8.044, 19.037], [9.152, 4.525, 22.569], [3.903, 4.523, 22.571], [9.196, 6.269, 24.533], [3.809, 2.553, 16.456], [1.182, 8.014, 22.772], [9.551, 0.245, 17.018], [5.316, 9.77, 23.056], [4.283, 8.409, 17.1], [0.975, 10.123, 17.307], [6.432, 8.02, 22.762], [6.453, 3.315, 19.303], [1.196, 2.845, 19.318], [2.508, 6.388, 20.21], [10.363, 2.711, 20.909], [7.438, 3.207, 14.106], [2.565, 2.818, 20.636], [5.636, 5.473, 16.496], [1.305, 9.789, 19.279], [0.135, 1.041, 19.15], [9.883, 3.666, 16.72], [6.682, 2.918, 17.533], [7.403, 4.896, 19.642], [9.226, 3.402, 18.381], [2.692, 8.54, 18.595], [2.16, 1.29, 12.519], [5.606, 6.121, 14.782], [7.878, 9.81, 20.813], [4.917, 7.857, 15.238], [5.643, 1.192, 16.738], [4.907, 4.434, 18.834], [8.579, 4.097, 15.286], [3.572, 5.104, 14.864], [3.363, 3.768, 12.592], [7.199, 8.921, 14.82], [9.661, 1.864, 15.941], [1.093, 2.711, 17.281]]}, "structure_after_r2SCAN": {"cell_angstrom": [10.5, 10.5, 30.0], "elements": "O O O O O Si Si O O O O O O O Si O O Si O O O Si Si Si Si O O Si O O O Si O Si O O O O O O O Si O O O Si O Si O O Si Si O O Si O Si O O Si Si O O O Si O Si O O Si O Si O O O O Hf Hf O Hf Hf O O O O O O O O Hf O O Hf Hf O Hf O Hf Hf O O O Hf O Hf Hf O Hf O Hf O O O O Hf O Hf Hf O Hf O Hf O Hf O O O O O O O O O O O O O O O Hf Hf Hf O O Ta Ta O O Ta O O Ta O Ta O O O O O Ta O O Gd O O O O Gd O O", "tags": "00010000110000011110000101110100111110010010011010111110110100111001111021121221221111122221212221111121122211212212122211121112221211222121211211111111111111111111111111", "positions_angstrom": [[8.595, 2.858, 5.408], [7.49, 2.323, 7.718], [4.572, 2.184, 8.003], [4.198, 6.49, 12.847], [8.938, 7.068, 8.66], [7.246, 3.088, 6.309], [4.482, 1.883, 6.414], [7.182, 4.684, 6.592], [8.085, 3.288, 12.227], [5.612, 2.458, 10.172], [0.291, 10.341, 8.073], [3.583, 8.041, 5.956], [9.866, 8.601, 6.366], [5.073, 6.066, 6.52], [10.054, 2.414, 6.01], [10.107, 4.765, 11.784], [2.606, 4.365, 18.5], [4.254, 3.004, 9.391], [3.847, 4.588, 9.462], [5.875, 2.416, 5.729], [7.478, 7.368, 6.558], [3.532, 6.531, 6.56], [8.811, 2.454, 8.64], [4.153, 8.092, 12.244], [6.568, 6.095, 7.095], [8.824, 3.696, 9.66], [3.137, 9.149, 12.971], [3.252, 2.259, 11.941], [2.935, 6.519, 8.081], [1.71, 5.741, 12.919], [10.207, 0.818, 5.672], [3.209, 9.513, 6.544], [3.052, 2.375, 10.326], [0.509, 8.985, 11.326], [0.623, 9.706, 12.757], [1.788, 9.418, 10.403], [9.015, 1.15, 9.542], [2.65, 5.409, 5.747], [6.499, 6.269, 8.716], [4.33, 0.004, 10.114], [4.184, 0.282, 6.168], [2.167, 3.931, 6.288], [1.417, 5.633, 10.204], [8.343, 9.506, 8.185], [10.048, 2.59, 7.62], [7.666, 6.804, 9.715], [4.65, 1.463, 12.279], [9.527, 10.202, 9.082], [7.895, 5.712, 10.886], [0.786, 3.398, 5.584], [3.169, 5.192, 13.294], [2.014, 10.356, 13.267], [9.754, 9.404, 10.433], [3.844, 8.013, 10.636], [0.725, 5.896, 11.654], [2.064, 4.099, 7.922], [3.28, 9.321, 9.769], [2.003, 0.38, 14.766], [1.741, 9.798, 5.948], [8.691, 4.325, 11.133], [8.673, 8.107, 7.39], [3.147, 9.31, 8.146], [0.272, 7.415, 11.595], [5.651, 8.636, 12.496], [7.031, 9.16, 11.71], [3.262, 2.797, 5.883], [2.335, 5.307, 8.993], [7.218, 8.152, 10.455], [6.721, 0.154, 11.116], [5.386, 0.995, 10.89], [8.102, 9.242, 12.857], [0.245, 10.005, 6.482], [3.99, 2.815, 24.43], [5.547, 1.112, 18.968], [4.974, 6.31, 20.896], [1.548, 2.814, 24.49], [9.036, 0.985, 20.342], [2.698, 4.564, 24.065], [9.198, 8.063, 22.476], [3.902, 8.027, 20.352], [0.109, 6.313, 22.966], [9.238, 9.818, 24.426], [5.201, 8.089, 18.833], [3.172, 6.489, 17.156], [8.224, 0.41, 18.435], [9.016, 9.409, 15.922], [7.867, 2.589, 20.447], [9.238, 2.818, 24.429], [6.796, 2.816, 24.483], [2.697, 1.063, 24.064], [6.478, 1.066, 22.665], [7.908, 7.981, 18.985], [7.944, 4.565, 24.057], [3.767, 4.723, 20.364], [1.548, 9.812, 24.489], [0.111, 2.815, 22.96], [9.2, 1.072, 22.472], [2.408, 1.106, 16.535], [4.039, 1.082, 20.314], [10.506, 9.812, 20.762], [5.183, 9.785, 20.778], [3.85, 10.277, 16.64], [2.697, 8.062, 24.066], [6.917, 1.577, 14.718], [1.521, 6.33, 18.35], [5.359, 6.316, 22.956], [6.473, 4.566, 22.666], [7.944, 8.065, 24.058], [6.232, 9.495, 16.985], [3.934, 4.558, 16.922], [3.95, 1.066, 22.478], [7.324, 6.724, 14.431], [6.797, 6.316, 24.482], [3.99, 9.818, 24.436], [9.247, 8.136, 20.334], [3.949, 8.07, 22.479], [6.697, 9.528, 19.106], [7.947, 1.066, 24.056], [1.226, 1.064, 22.674], [0.113, 9.813, 22.959], [9.836, 6.318, 20.882], [9.214, 4.466, 20.346], [2.668, 9.891, 20.621], [5.36, 2.815, 22.957], [0.414, 5.345, 16.862], [6.029, 4.277, 13.877], [5.146, 2.911, 20.801], [1.224, 4.566, 22.679], [1.55, 6.313, 24.497], [3.993, 6.316, 24.433], [0.557, 4.732, 19.463], [6.798, 9.816, 24.484], [2.637, 1.111, 18.743], [0.352, 8.072, 18.978], [9.195, 4.571, 22.474], [3.946, 4.569, 22.476], [9.238, 6.315, 24.437], [3.874, 2.566, 16.424], [1.226, 8.06, 22.677], [9.628, 0.316, 16.976], [5.359, 9.816, 22.96], [4.343, 8.409, 17.058], [1.042, 10.175, 17.237], [6.475, 8.066, 22.667], [6.514, 3.323, 19.213], [1.248, 2.896, 19.234], [2.582, 6.416, 20.133], [10.414, 2.756, 20.819], [7.503, 3.192, 14.05], [2.623, 2.854, 20.558], [5.696, 5.415, 16.422], [1.37, 9.825, 19.211], [0.177, 1.076, 19.057], [9.966, 3.703, 16.63], [6.809, 2.925, 17.449], [7.481, 4.913, 19.528], [9.354, 3.409, 18.315], [2.744, 8.536, 18.532], [2.109, 1.256, 12.425], [5.657, 6.08, 14.712], [7.941, 9.849, 20.733], [4.975, 7.818, 15.209], [5.72, 1.192, 16.656], [4.962, 4.432, 18.756], [8.634, 4.132, 15.218], [3.576, 5.074, 14.841], [3.31, 3.758, 12.564], [7.312, 8.883, 14.839], [9.749, 1.888, 15.838], [1.182, 2.744, 17.191]]}, "run_times": ["melt and quench of 2 cells with the learned potential PET-MAD, 64 runs (170 atoms): 2,797 to 6,468 s each on 4 vCPUs (AMD EPYC, Intel Xeon).", "r²SCAN relaxation in VASP, 127 runs (170 atoms): 1,144 to 11,300 s each on 16 vCPUs (AMD EPYC, Intel Xeon).", "HSE06 single point in VASP, 4 runs (170 atoms): 1,618 to 2,633 s each on 16 vCPUs (AMD EPYC)."]}